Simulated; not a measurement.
{"formula": "La3Cu2Zn9", "space_group": "Immm", "property": "relaxed structure and formation energy", "method": {"name": "r²SCAN", "program": "dft", "known_error": "On alloys and other crystals with few anions or none in our tests, it missed measured formation enthalpies by 0.05 eV per atom and volumes by 1.5% on average. Its competing phases and elements may have used any of our builds. Put on one zero, their energies agreed within 0.13 meV per atom in nine of ten, but about one magnetic run in fifty ended in another state."}, "notes": ["A learned potential took the relaxation's first steps, and DFT finished it. No distortion of lower symmetry was looked for, except any that an order of spins or orbitals brings, so the crystal may be unstable against one.", "The hull is built from a list of measured and predicted phases of these elements, in the same method. Most of those were relaxed by a learned potential and then loosely by DFT, which in a few left the potential's cell as it was.", "In our tests the cohesive energies of 22 transition metals missed by 0.4 eV per atom on average, and a compound carries its elements' errors in proportion.", "The states at the Fermi level are averaged over about 0.1 eV.", "A label such as La1 counts that element's sites, in the structure's order.", "The formation energy is relative to double hcp La, fcc Cu and hcp Zn.", "Our list of phases has no other structure of this formula, so none was compared."], "values": {"formation_energy_eV_per_atom": -0.308, "energy_above_hull_meV_per_atom": 45, "cohesive_energy_eV_per_atom": 2.65, "band_gap_eV": 0.0, "states_at_fermi_level_per_eV_per_atom": 0.53, "unenhanced_sommerfeld_coefficient_mJ_per_K2_per_mol_of_atoms": 1.24, "density_g_per_cm3": 7.17, "volume_Å3_per_atom": 18.74, "magnetic_order": "none", "dimensions_of_bonding": 3, "is_polar": false, "nearest_neighbours_Å": {"Cu–Zn": 2.55, "Zn–Zn": 2.56, "La–Zn": 3.07}, "neighbours": {"La1": "12 Zn (4 at 3.07 and 8 at 3.31 Å), 4 Cu at 3.56 Å and 2 La at 3.95 Å", "La2": "14 Zn at 3.09 to 3.44 Å, 2 Cu at 3.13 Å and 1 La at 3.95 Å", "Cu": "8 Zn (2 at 2.55, 4 at 2.80 and 2 at 2.81 Å), 4 La (2 at 3.13 and 2 at 3.56 Å) and 1 Cu at 3.42 Å", "Zn1": "4 Zn at 2.56 Å, 4 Cu at 2.81 Å and 4 La at 3.44 Å", "Zn2": "4 Zn (1 at 2.56, 2 at 2.58 and 1 at 2.87 Å), 2 Cu at 2.80 Å and 4 La (1 at 3.07, 2 at 3.09 and 1 at 3.42 Å) [1 more Zn at 3.38 Å]", "Zn3": "1 Cu at 2.55 Å, 4 Zn (2 at 2.58, 1 at 2.60 and 1 at 2.87 Å) and 5 La (2 at 3.18, 1 at 3.24 and 2 at 3.31 Å)"}, "lowest_mixture_of_other_formulas": [{"formula": "LaCu2Zn3", "space_group": "P6/mmm", "share_of_atoms": 0.429, "formation_energy_eV_per_atom": -0.313, "structure_is_by_analogy": true}, {"formula": "LaZn4", "space_group": "Cmcm", "share_of_atoms": 0.357, "formation_energy_eV_per_atom": -0.372, "structure_is_from": "the Materials Project"}, {"formula": "LaZn2", "space_group": "Imma", "share_of_atoms": 0.214, "formation_energy_eV_per_atom": -0.4, "structure_is_from": "the Materials Project"}], "energy_above_that_mixture_meV_per_atom": 45}, "structure": {"cell": {"a": 4.445, "b": 8.984, "c": 13.141}, "sites": [["La", "2a", 0, 0, 0], ["La", "4i", 0, 0, 0.3004], ["Cu", "4h", 0, 0.1906, 0.5], ["Zn", "2d", 0.5, 0, 0.5], ["Zn", "8l", 0, 0.2852, 0.1285], ["Zn", "8l", 0, 0.3552, 0.3419]], "relaxed_in": "r²SCAN", "before_relaxation": {"source": "a calculated one from the Alexandria database", "space_group": "Immm", "cell": {"a": 4.506, "b": 9.073, "c": 13.179}, "sites": [["La", "2a", 0, 0, 0], ["La", "4i", 0, 0, 0.3019], ["Cu", "4h", 0, 0.1954, 0.5], ["Zn", "2d", 0.5, 0, 0.5], ["Zn", "8l", 0, 0.285, 0.1306], ["Zn", "8l", 0, 0.3563, 0.3401]]}}, "notes_on_the_results": {"notes": ["The relaxed crystal is itself among the listed phases, one from Alexandria.", "No lower state came from starting with parallel spins. The first, coarse run had moments, which died in the relaxation."]}, "run_times": {"relaxation_and_ground_state": ["The learned potential PET-MAD, first guess at the structure, which DFT may not use (14 atoms): 13 s on 4 vCPUs (AMD EPYC).", "r²SCAN single point, 2 runs (14 atoms): 17 s (135 k-points, light settings) and 26 s (40 k-points, spin-polarised) on 4 vCPUs (AMD EPYC).", "r²SCAN single point, 3 runs (14 atoms): from 8 s (135 k-points, spin-polarised, light settings) to 12 s (400 k-points) on 16 vCPUs (AMD EPYC), summing to 32 s.", "r²SCAN relaxation, 2 runs (14 atoms, 144 k-points, spin-polarised, 7 steps): 27 to 29 s each on 16 vCPUs (AMD EPYC).", "r²SCAN single point with band energies (14 atoms, 189 k-points, bands at 161 k-points): 18 s on 16 vCPUs (AMD EPYC).", "Together these used 32 vCPU-minutes."]}}